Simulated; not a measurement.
{"formula": "Fe3Rh", "space_group": "P4/mmm", "property": "optical response and colour of a metal", "method": {"name": "r²SCAN", "program": "dft", "known_error": "In our tests on 21 metals, its reflectance near 633 nm missed the measured one by 4 percentage points in the median, but by 19 to 28 in copper, TiN and AuAl₂, and in an earlier test by 38 in VN."}, "notes": ["The spectrum is that of independent particles, without local fields or spin–orbit coupling. The free electrons' damping isn't calculated, but taken as 0.1 eV. The transitions between bands are smeared by 0.1 eV, and their lifetimes, which would smooth peaks and dips, are left out.", "A reflectance is a flat surface's at normal incidence, and the colour is that of its mirror reflection in daylight. They and ε are means over polarisations. The film is free-standing and has that mean ε, and the sunlight is AM1.5G. The sphere is far smaller than the wavelength, and a value for a range is a mean over photon energy. The dip is the lowest clear local minimum from 390 to 750 nm, and its place is only rough.", "These are the figures of the magnetic order that is given, and can change much with that order. The plasma energy and colour can be far off if the moments are false.", "The lowest plasmon is taken as the first energy at which ε₁ rises through zero with an ε₂ under 2, or under 5 if that zero is sharp. The strongest peak of energy loss can lie far higher. Over 8 eV ε₁ often grazes zero, so the plasmon can be many eV wide, and another zero could have counted. Its energy hasn't been tested against measurement.", "The remaining notes are on the crystal's structure and ground state.", "r²SCAN can give a metal moments that are too large, or that the real one lacks, and can choose the wrong order."], "caution": "The crystal's structure or ground state is in some doubt; see the notes after the results.", "structure": {"cell": {"a": 2.921, "c": 5.891}, "sites": [["Fe", "1a", 0, 0, 0], ["Fe", "2h", 0.5, 0.5, 0.2404], ["Rh", "1b", 0, 0, 0.5]], "relaxed_in": "r²SCAN", "starting_structure": "a calculated one from the Alexandria database"}, "values": {"unscreened_plasma_energy_of_free_electrons_eV": 5.29, "least_unscreened_plasma_energy_over_polarisations_eV": 5.19, "polarisation_of_plasmon_and_onset": "none, as they are those of the mean ε", "lowest_plasmon_eV": 8.82, "interband_onset_eV": null, "reflectance_percent": {"450 nm": 57, "550 nm": 57, "633 nm": 54, "650 nm": 54}, "permittivity_at_633_nm": {"ε1": 4.1, "ε2": 24}, "dip_in_reflectance": {"wavelength_nm": 660, "reflectance_percent": 54}, "interband_ε2": {"0.5 eV": 47, "0.75 eV": 43, "1 eV": 35, "1.25 eV": 29, "1.5 eV": 25, "2 eV": 24, "3 eV": 20, "5 eV": 6.7}, "colour_CIELAB": {"L*": 80, "a*": -2, "b*": -1, "C*": 3}, "sunlight_absorbed_by_an_opaque_piece_percent": 39, "daylight_through_a_10_nm_film_percent": 17, "width_of_hyperbolic_range_eV": 0.0, "absorption_of_a_small_sphere_in_water_um2_per_um3": {"400 to 700 nm": 11, "700 to 1350 nm": 5.1}, "mean_interband_ε2_from_800_to_2500_nm": 35}, "ground_state": {"method": "r²SCAN", "program": "dft", "energy_above_hull_meV_per_atom": 0, "magnetic_order": "ferromagnetic"}, "notes_on_the_results": {"notes": ["The free electrons' plasma energy is 5.29 eV (5.3 across c and 5.2 along c). The mean ε₁ first rises through zero at 1.66 eV, but with an ε₂ of 23 that is too damped to count as a plasmon. The lowest zero that is sharp, or has little loss, is the plasmon at 8.82 eV.", "Up to 8 eV, the mean ε₂ of the transitions between bands has local peaks of 47 at 0.5 eV and 3.8 at 7.7 eV. It is already over 1 at 0.3 eV, the lowest energy that is looked at, so no onset is given. A clear window, in which it stays under 1 just above the plasmon, is looked for only where the plasmon lies under 5 eV.", "The absorption of a small sphere of it in water has no strong, clear peak between 0.5 and 5 eV, but rises to 80 μm² per μm³ by 5 eV. The sphere's plasmon needs ε₁ near −3.5 and a small ε₂.", "From 2.65 eV to 2.95 eV, ε₁ is negative for one polarisation and positive for another, and that is the widest of several such stretches. But to count as hyperbolic it has to be larger in size than ε₂ in both, and no such range is 0.05 eV wide. Within that stretch it comes nearest at 2.84 eV, where ε is −5.5 + 20i across c and 1.9 + 20i along c.", "The remaining notes are on the crystal's structure and ground state.", "The ground state leaves out spin–orbit coupling, which is strong on Rh, and can change or remove the moments, and with them the order and any gap."]}, "run_times": {"this_property": ["r²SCAN single point with independent-particle optics (4 atoms, 4,096 k-points, 76 bands, k·p interpolation between the k-points, spin-polarised): 2.5 min on 4 vCPUs (AMD EPYC)."]}}